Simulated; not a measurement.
{"formula": "C21H12", "space_group": "R3c", "property": "spin–orbit splittings at the band edges", "method": {"name": "r²SCAN with spin–orbit coupling", "program": "dft", "known_error": "In our tests on 11 semiconductors with no atom heavier than tellurium, r²SCAN's split-off energies were typically 5% under the measured ones (in Carrier and Wei, arXiv:cond-mat/0403409), while its gaps are usually too narrow, and its spin splittings have had only one test against measurement (Sakano et al., arXiv:1205.3005)."}, "notes": ["The bands, and so the gap, were made self-consistent with spin–orbit coupling, with no atom moved.", "Coordinates of k are in the reciprocal axes of the conventional cell.", "The remaining notes are on the crystal's structure and ground state.", "In a crystal of molecules, the gap in r²SCAN+rVV10 was typically 35 to 45% narrower than by G₀W₀ in our tests."], "structure": {"cell": {"a": 16.435, "c": 7.479}, "sites": [["C", "18b", 0.0098, 0.2037, 0], ["C", "18b", 0.0401, 0.223, 0.5275], ["C", "18b", 0.0449, 0.0984, 0.3787], ["C", "18b", 0.0916, 0.1857, 0.9619], ["C", "18b", 0.0985, 0.0464, 0.8787], ["C", "18b", 0.1638, 0.4371, 0.1937], ["C", "18b", 0.1853, 0.0778, 0.9609], ["H", "18b", 0.0102, 0.2243, 0.1393], ["H", "18b", 0.0137, 0.2605, 0.9165], ["H", "18b", 0.0442, 0.4506, 0.266], ["H", "18b", 0.1351, 0.371, 0.2658]], "relaxed_in": "r²SCAN+rVV10", "starting_structure": "a measured one from the Crystallography Open Database"}, "values": {"r²SCAN_gap_without_the_coupling_eV": 3.0, "r²SCAN_gap_with_the_coupling_eV": 3.0, "valence_top_at": "zone-boundary point k = (0.5, 0.5, 0)", "conduction_bottom_at": "near k = (0.5, 0, 0)", "valence_spin_splitting_meV": 0, "valence_spin_splitting_coefficient_α_eV_Å": "under 0.05", "conduction_spin_splitting_meV": 0}, "ground_state": {"method": "r²SCAN+rVV10", "program": "dft", "energy_above_hull_meV_per_atom": 208, "magnetic_order": "none"}, "notes_on_the_results": {"notes": ["Without the coupling, neither edge is a threefold level that lies clear of the other bands, so no split-off energy is given.", "Spins at the valence edge: the band's two branches lie within 1 meV of each other. Near the zone-boundary point k = (0.5, 0.5, 0) they have no splitting that is linear in k, or one with a coefficient under 0.05 eV Å.", "Spins at the conduction edge: the band's two branches lie within 1 meV of each other. The edge is a valley away from the k-points at which time reversal makes them meet, so it has no linear coefficient."]}, "run_times": {"this_property": ["r²SCAN single point, 2 runs (66 atoms): 12 s (80 k-points) and 19 s (3×3×3 k-mesh) on 16 vCPUs.", "r²SCAN single point with band energies, 2 runs (66 atoms, 3×3×3 k-mesh): 13 s (bands at 28 k-points) and 15 s (bands at 18 k-points) on 16 vCPUs (AMD EPYC).", "r²SCAN+SOC single point with band energies (66 atoms, 3×3×3 k-mesh, with a search for the band edges over many further k-points): 2.6 min on 16 vCPUs (Intel Xeon).", "Together these used 57 vCPU-minutes."]}}